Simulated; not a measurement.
{"formula": "CrF5", "space_group": "C2/c", "property": "band gap", "method": {"name": "HSE06, without phonons or spin–orbit coupling", "program": "dft", "known_error": "In our tests on 44 magnetic insulators of 3d metals, HSE06 missed the measured gap, mostly an edge of absorption, by 0.7 eV on average, and was usually too wide."}, "notes": ["The least direct gap is taken within one spin.", "Coordinates of k are in the reciprocal axes of the conventional cell.", "The remaining notes are on the crystal's structure and ground state.", "r²SCAN+U+rVV10 can choose the wrong magnetic order, or give one to a crystal that really has none."], "caution": "The crystal's structure or ground state is in some doubt; see the notes after the results.", "values": {"band_gap_eV": 2.34, "gap_type": "indirect", "valence_top_at": "zone-boundary point k = (0, 1, 0)", "conduction_bottom_at": "Γ", "least_direct_gap_eV": 2.48, "least_direct_gap_at": "zone-boundary point k = (0, 1, 0)", "sizes_of_the_largest_moments_within_atomic_spheres_μB": {"Cr": 0.82}}, "structure": {"cell": {"a": 4.994, "b": 8.975, "c": 6.844, "beta": 109.12}, "sites": [["Cr", "4c", 0.25, 0.25, 0], ["F", "4e", 0, 0.6723, 0.25], ["F", "8f", 0.0254, 0.1551, 0.4561], ["F", "8f", 0.1781, 0.4, 0.1317]], "relaxed_in": "r²SCAN+U+rVV10 (U = 1 eV on Cr)", "starting_structure": "a calculated one from the Materials Project"}, "ground_state": {"method": "r²SCAN+U+rVV10", "program": "dft", "energy_above_hull_meV_per_atom": 57, "band_gap_eV": 0.62, "magnetic_order": "ferromagnetic", "kind_of_order_is_decided_in_this_method": false}, "notes_on_the_results": {"notes": ["Both edges belong to the majority spin.", "The remaining notes are on the crystal's structure and ground state.", "The crystal's relaxation began in space group P2_1/c with 24 atoms in the primitive cell, and ended within 0.03 Å of the higher symmetry of space group C2/c.", "The crystal lies 57 meV per atom above another structure of this formula, one from the Materials Project in space group Pbcm.", "The magnetic order is undecided, since the lowest states are too close to rank with confidence.", "The gap depends on the order: in r²SCAN+U+rVV10 and on the same k-points, another state, with opposed spins and no net moment, has a gap that is 0.08 eV wider."]}, "run_times": {"this_property": ["HSE06 single point with band energies (12 atoms, 45 k-points, bands at 6 k-points, spin-polarised): 39 s on 16 vCPUs (Intel Xeon)."]}}